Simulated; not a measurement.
{"formula": "SnGe2F6", "space_group": "C2/c", "property": "Seebeck coefficient against doping and temperature", "of": {"carriers": "electrons"}, "method": {"name": "Boltzmann equation at a constant relaxation time, on r²SCAN's bands with spin–orbit coupling and without rVV10", "program": "The DFT code and BoltzTraP2 26.3.1", "known_error": "In our only tests with gaps over 1 eV in r²SCAN, on three oxides and TiCoSb, whose gaps reach 2.2 eV, it fell short of all 14 measured coefficients, typically by a third."}, "notes": ["BoltzTraP2 interpolated the bands from 265 k-points that symmetry leaves distinct, and misses further points near the edges by about 1 meV.", "Each mass is that of one parabolic band with as many electrons and the same conductivity or Seebeck coefficient.", "The values without an axis are for grains of all orientations side by side. In so low a symmetry the axes are the conductivity's principal ones, which are found anew at each doping and temperature.", "While one sign of carrier conducts, the coefficient depends on how the relaxation time changes with energy, and not on its length. The second set of values has scattering in proportion to the density of states, which in doped crystals missed measurements by more, nearly always falling short, and sometimes had the wrong sign.", "The highest power factor is sought among the dopings of 10¹⁷ to 10²¹ per cm³ that give the coefficient the carriers' own sign, and leave the Fermi level within 0.5 eV of the gap.", "Doping only moves the Fermi level in the static crystal's bands, which is crude at 10²¹ per cm³. Phonon drag and polarons are left out, and whether the crystal can be so doped or so heated isn't calculated.", "The remaining notes are on the crystal's structure and ground state.", "The gap of a halide in r²SCAN+rVV10 is typically 25 to 35% too narrow, by our tests."], "caution": "The crystal's structure or ground state is in some doubt; see the notes after the results.", "structure": {"cell": {"a": 10.652, "b": 9.67, "c": 7.577, "beta": 132.75}, "sites": [["Sn", "4e", 0, 0.1089, 0.25], ["Ge", "8f", 0.1555, 0.3749, 0.0901], ["F", "8f", 0.1058, 0.0701, 0.7139], ["F", "8f", 0.2062, 0.4032, 0.3788], ["F", "8f", 0.2293, 0.1965, 0.183]], "relaxed_in": "r²SCAN+rVV10", "starting_structure": "a calculated one from the Alexandria database"}, "values": {"net_doping_per_cm3": [1e+18, 1e+19, 1e+20, 1e+21], "seebeck_coefficient_microvolt_per_K": {"300 K": [-560, -364, -180, -55], "600 K": [-657, -459, -266, -102], "900 K": [-711, -513, -317, -136]}, "seebeck_coefficient_with_scattering_by_density_of_states_microvolt_per_K": {"300 K": [-498, -304, -131, -16], "600 K": [-594, -396, -205, -40], "900 K": [-646, -448, -252, -72]}, "seebeck_coefficient_by_axis_microvolt_per_K": {"best conducting": {"300 K": [-556, -360, -178, -59], "600 K": [-659, -461, -269, -109], "900 K": [-716, -518, -323, -144]}, "second": {"300 K": [-565, -368, -182, -53], "600 K": [-657, -459, -265, -98], "900 K": [-710, -512, -315, -134]}, "third": {"300 K": [-562, -365, -180, -52], "600 K": [-654, -456, -262, -94], "900 K": [-704, -505, -309, -124]}}, "conductivity_over_relaxation_time_1e18_per_ohm_m_s": {"300 K": [0.025, 0.25, 2.5, 21], "600 K": [0.023, 0.23, 2.2, 18], "900 K": [0.019, 0.19, 1.8, 15]}, "conductivity_over_relaxation_time_by_axis_1e18_per_ohm_m_s": {"best conducting": {"300 K": [0.032, 0.32, 3.0, 26], "600 K": [0.028, 0.28, 2.8, 24], "900 K": [0.024, 0.24, 2.4, 20]}, "second": {"300 K": [0.024, 0.24, 2.4, 21], "600 K": [0.022, 0.22, 2.2, 18], "900 K": [0.018, 0.18, 1.8, 15]}, "third": {"300 K": [0.02, 0.2, 1.9, 16], "600 K": [0.018, 0.17, 1.7, 14], "900 K": [0.014, 0.14, 1.4, 11]}}, "fermi_level_above_the_conduction_band_bottom_eV": {"300 K": [-0.1, -0.04, 0.03, 0.19], "600 K": [-0.27, -0.15, -0.02, 0.16], "900 K": [-0.46, -0.28, -0.09, 0.13]}, "conductivity_mass_in_electron_masses": {"300 K": [1.1, 1.1, 1.1, 1.4], "600 K": [1.2, 1.3, 1.3, 1.5], "900 K": [1.5, 1.5, 1.5, 1.8]}, "seebeck_mass_in_electron_masses": {"300 K": [1.7, 1.7, 1.7, 1.9], "600 K": [1.8, 1.8, 1.8, 1.8], "900 K": [1.8, 1.8, 1.8, 1.8]}, "highest_power_factor_over_relaxation_time_1e10_W_per_m_K2_s": {"300 K": 8.4, "600 K": 21, "900 K": 30}, "doping_at_that_power_factor_per_cm3": {"300 K": 2e+20, "600 K": 5e+20, "900 K": 6e+20}, "seebeck_coefficient_at_that_power_factor_microvolt_per_K": {"300 K": -130, "600 K": -150, "900 K": -170}, "gap_of_these_bands_eV": 3.87}, "ground_state": {"method": "r²SCAN+rVV10", "program": "dft", "energy_above_hull_meV_per_atom": 81, "magnetic_order": "none"}, "notes_on_the_results": {"notes": ["The bands have a gap of 3.87 eV, against a gap of 3.90 eV without spin–orbit coupling.", "Within 0.3 eV of their bottom, the conduction bands have minima at a point near k = (0.1, 0, −0.53) (2 valleys), at the zone-boundary point k = (0, 0, 0.5) (one valley, 0.02 eV higher) and at a point near k = (0.57, 0, −0.19) (2 valleys, 0.26 eV higher). Here k is in the reciprocal axes of the conventional cell. Valleys with a barrier of under 15 meV between them count as one.", "The remaining notes are on the crystal's structure and ground state.", "Started from a learned potential's guess instead, DFT relaxes the crystal into another form, with space group C2/c and 17.38 Å³ per atom, which is 10 meV per atom lower, and which the energy above the hull doesn't count."]}, "run_times": {"this_property": ["r²SCAN single point (18 atoms, 32 k-points): 13 s on 4 vCPUs (AMD EPYC).", "r²SCAN single point (18 atoms, 144 k-points): 8 s on 16 vCPUs (AMD EPYC).", "r²SCAN single point with band energies (18 atoms, 32 k-points, bands at 77 k-points): 12 s on 16 vCPUs (AMD EPYC).", "r²SCAN single point with band energies, 2 runs (18 atoms, 32 k-points): 17 s (bands at 25 k-points) and 17 s (bands at 20 k-points) on 4 vCPUs (AMD EPYC).", "r²SCAN+SOC single point with band energies, 3 runs (18 atoms, 32 k-points): from 31 s (bands at 44 k-points) to 76 s (bands at 211 k-points) on 16 vCPUs, summing to 2.5 min.", "BoltzTraP2, band interpolation and Boltzmann transport (18 atoms, 10 bands, 265 irreducible k-points): 4 s on 4 vCPUs (AMD EPYC).", "BoltzTraP2, band interpolation and search for valleys (18 atoms, 10 bands, 265 irreducible k-points): 2 s on 4 vCPUs (AMD EPYC).", "Together these used 50 vCPU-minutes."]}}